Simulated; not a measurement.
{"formula": "MgZn2N2", "space_group": "P-3m1", "property": "point defect", "of": {"defect": "interstitial H"}, "method": {"name": "HSE06 supercell at one k-point, with the atoms held where r²SCAN left them after a search in PBEsol, and corrected for its size", "program": "VASP 6.6.1, with our DFT code for the band gap and the permittivities, and pydefect 0.10.1 for the correction", "known_error": "Hydrogen's levels were 0.09 eV from measured ones on average in eight semiconductors."}, "notes": ["Charges from +1 to −1 were calculated, in a supercell of 90 atoms whose images lie 9.9 Å apart. There, at one mean-value k-point, away from Γ, VASP relaxed eleven defect structures with PBEsol, and then, with r²SCAN, the best at each charge that the defect held. A relaxation stops, often at its first step in the second functional, once it is predicted to gain under 4 meV more in the first or 8 meV in the second, and that gain is counted. One that runs out of steps may have up to 50 meV left. The size correction (after Kumagai and Oba) uses a static permittivity of 18 to 59 by axis.", "Only its likeliest places were calculated, so a lower one may have been missed. Only the nearest neighbours are listed, so longer bonds may be left out.", "A shallow level's depth isn't the hybrid's own, since the model takes its mass and permittivity from the study in r²SCAN."], "caution": "Some of these results are doubtful; see the notes after them.", "structure": {"cell": {"a": 3.309, "c": 5.73}, "sites": [["Mg", "1a", 0, 0, 0], ["Zn", "2d", "1/3", "2/3", 0.3476], ["N", "2d", "1/3", "2/3", 0.7665]], "relaxed_in": "r²SCAN", "starting_structure": "a calculated one from the Alexandria database"}, "values": {"host_band_gap_eV": 1.45, "stable_charges": [1, 0], "transition_levels": [{"charges": "+1/0", "above_valence_band_eV": 1.45, "below_conduction_band_eV": 0.0, "kind": "shallow donor"}]}, "ground_state": {"method": "r²SCAN", "program": "our DFT code", "energy_above_hull_meV_per_atom": 30, "magnetic_order": "none"}, "notes_on_the_results": {"notes": ["VASP then ran HSE06 on two of the defect's structures and on the perfect cell, with the atoms held. Those are the states that were stable in r²SCAN or might become so, and the hybrid hasn't tested any other charge. The valence-band top is the perfect cell's highest level, moved by r²SCAN's step from its k-point to the true top, and the gap of 1.5 eV is HSE06's by our DFT code.", "As the Fermi level rises through the gap, the defect's charge goes from +1 to 0. (+1/0) is shallow: no deeper state of its electron was found, and a hydrogen-like model with a calculated band mass of 0.13 free-electron masses binds it by under 0.01 eV. No negative state was found to be stable in the gap.", "Counting from the valence-band top, the study from r²SCAN's energies, in the same gap, has (+1/0) shallow, under 0.01 eV from the conduction-band bottom by a hydrogen-like model.", "At a charge of +1, it has 1 N at 1.04 Å.", "In HSE06 some of the charge is in a band at a charge of 0, so that state is left out.", "These further numbers aren't settled. A state at a charge of 0 isn't counted, since some of the charge is in a band. If it is counted, then by HSE06's own states, at +1 and 0, (+1/0) lies 0.88 eV inside the conduction band. The energy of so spread an electron depends on the cell. At its one k-point, the perfect crystal's lowest empty level lies 1.08 eV above the conduction-band bottom, and the electron gains up to 0.13 eV by exchange with itself.", "The remaining notes are on the crystal's structure and ground state.", "At its size, the gap in r²SCAN is typically 20 to 40% too narrow, by our tests, and can be under half the real one."]}, "run_times": {"this_property": ["Our DFT code, r²SCAN single point (5 atoms, 196 k-points): 4 s on 4 vCPUs (AMD EPYC).", "Our DFT code, HSE06 single point (5 atoms, 320 k-points): 12 s on 16 vCPUs (AMD EPYC).", "Our DFT code, r²SCAN single point with band energies (5 atoms, 375 k-points, bands at 4 k-points): 5 s on 4 vCPUs (AMD EPYC).", "Our DFT code, r²SCAN DFPT Γ-point phonons, permittivity and Born charges with their ground state (5 atoms, 847 k-points, further k-points of its own for the field's response): 34 s on 4 vCPUs (Intel Xeon 6975P-C).", "pydefect, finite-size charge corrections, 12 runs: 2 to 3 s each on 4 vCPUs, summing to 31 s.", "Its runs, timed or not, include those on the perfect crystal, and the semilocal search for the defect's structures."]}}